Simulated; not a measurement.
{"formula": "(Cl3)(AsF6)", "space_group": "P2_1/c", "property": "Bader charges", "method": {"name": "r²SCAN+rVV10, with Bader's analysis of the density", "program": "our DFT code", "known_error": "In our tests on over 100 crystals, our DFT code's and VASP's mean charges of an element differed by 0.01 e in the median, and by about 0.3 e at most, in perchlorates, where our DFT code's match a calculation with all the electrons."}, "notes": ["Sites are numbered by element in the order of the structure's list, and are given only where an element's atoms differ by 0.05 e or more.", "A Bader charge is not an oxidation state: in a salt it's usually smaller, and in an alloy it also counts how the atoms share the space.", "Our own script averages the atoms' charges, and gives any maximum of the density on a bond between two like atoms of a non-metal or metalloid to those atoms.", "The remaining notes are on the crystal's structure and ground state.", "In a crystal of molecules, the gap in r²SCAN+rVV10 was typically 35 to 45% narrower than by G₀W₀ in our tests."], "caution": "The crystal's structure or ground state is in some doubt; see the notes after the results.", "structure": {"cell": {"a": 7.02, "b": 10.661, "c": 11.118, "beta": 125.1}, "sites": [["As", "4e", 0.1383, 0.213, 0.3217], ["Cl", "4e", 0.2469, 0.5921, 0.5576], ["Cl", "4e", 0.301, 0.535, 0.1646], ["Cl", "4e", 0.4317, 0.5792, 0.7762], ["F", "4e", 0.0089, 0.5813, 0.2896], ["F", "4e", -0.0166, 0.6789, 0.0808], ["F", "4e", 0.103, 0.6953, 0.7992], ["F", "4e", 0.2821, 0.1607, 0.9348], ["F", "4e", 0.2562, 0.2608, 0.7241], ["F", "4e", 0.3718, 0.1149, 0.4425]], "relaxed_in": "r²SCAN+rVV10", "starting_structure": "a calculated one from the Materials Cloud three-dimensional crystals database, as copied in the data set Massive Atomic Diversity"}, "values": {"mean_charges_e": {"As": 3.26, "Cl": 0.28, "F": -0.68}, "charges_of_unlike_sites_e": {"Cl1": 0.2, "Cl2": 0.2, "Cl3": 0.44}, "mean_basin_volumes_Å3": {"As": 5.0, "Cl": 24.0, "F": 15.1}}, "ground_state": {"method": "r²SCAN+rVV10", "program": "our DFT code", "energy_above_hull_meV_per_atom": 0, "magnetic_order": "none"}, "notes_on_the_results": {"notes": ["The remaining notes are on the crystal's structure and ground state.", "The crystal's relaxation moved far from the starting structure."]}, "run_times": {"this_property": ["Our DFT code, r²SCAN+rVV10 single point with Bader charges (40 atoms, 60 k-points): 47 s on 16 vCPUs (Intel Xeon)."]}}